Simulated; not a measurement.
{"formula": "Sr2CaN", "space_group": "Immm", "property": "magnetic ground state among collinear orders", "method": {"name": "r²SCAN+rVV10", "program": "dft", "known_error": "On metals with no moment on V to Ni or in an f shell in our tests, it told rightly whether a magnet has a net moment or is an antiferromagnet in 4 of 7, gave moments to 7 of 18 that have no magnetic order, and made weak magnets' moments several times too large. Its competing phases and elements may have used any of our builds. Put on one zero, their energies agreed within 0.13 meV per atom in nine of ten, but about one magnetic run in fifty ended in another state."}, "notes": ["The moments are spins alone, and a site's is that within a sphere whose radius is about 0.4 of its atom's shortest bond.", "The polarisation is averaged over about 0.1 eV."], "caution": "Some of these results are doubtful; see the notes after them.", "values": {"magnetic_order": "ferromagnetic", "kind_of_order_is_decided_in_this_method": false, "net_moment_μB_per_formula_unit": 0.45, "magnetisation_T": 0.041, "site_moments_μB": {"Ca": 0.06, "N": 0.06}, "spin_polarisation_at_fermi_level_percent": 7, "list_of_orders": [{"order": "parallel spins", "energy_meV_per_magnetic_atom": 0}, {"order": "no moments", "energy_meV_per_magnetic_atom": 15.4}]}, "structure": {"cell": {"a": 3.92, "b": 4.967, "c": 13.244}, "sites": [["Sr", "4i", 0, 0, 0.3682], ["Ca", "2a", 0, 0, 0], ["N", "2d", 0.5, 0, 0.5]], "relaxed_in": "r²SCAN+rVV10", "starting_structure": "a calculated one from the Alexandria database"}, "ground_state": {"method": "r²SCAN+rVV10", "program": "dft", "energy_above_hull_meV_per_atom": 91}, "notes_on_the_results": {"notes": ["By their coarse meshes of k-points, the list's energies can be several meV off.", "The magnetic order is undecided, since no order with opposed spins was tried. The values are for parallel spins. DFT often gives a metal weak moments that the real one lacks, so this one's may not be real.", "This is the lowest state found from two collinear starts. The list's distances and energies, per Ca or N atom, are from rougher runs with fewer k-points, on the structure relaxed from parallel spins. With the two compared states relaxed and with the full k-points, the best other state lies 13.3 meV per Ca or N atom higher. Most of the moment lies outside the spheres of the atoms that count as magnetic, so these energies aren't couplings between those atoms' spins."]}}